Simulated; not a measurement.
{"formula": "BaSr2Ga", "space_group": "Cmcm", "property": "orbital make-up of the electronic states", "method": {"name": "r²SCAN, with Löwdin's projections of the states", "program": "our DFT code", "known_error": "In our tests on 61 crystals, our DFT code and VASP agreed within 0.05 eV on a centre and 1 point on a share nine times in ten, but another choice of orbitals often changes a share by 10 to 60% of itself, and typically moves a centre by 0.1 eV, or by 0.3 for an early metal's d and 0.7 for a metal's p."}, "notes": ["Our DFT code projects the states on free atoms' orbitals, made orthogonal by Löwdin's method, and our own script averages over energy, so counts and shares are approximate.", "A shell's centre is the mean energy of the middle 80% of its filled states, over all its element's atoms, and its marks are the means around their 10% and 90% points. Its count includes its share of the bonds, so a formally empty shell has one too.", "Energies are from the Fermi level, and states are counted down to −17 eV. A shell may have gaps between its marks, so its centre is a mean and needn't be a level. Weight in a distant band can pull a mark far out, and the centre too.", "Densities of states are of both spins, and are converged to about 5%, except beside narrow peaks and in dips. Those at the Fermi level are averaged over about 0.1 eV, so beside a steep edge they take in its tail.", "The rest of the states lies in shells that aren't named, such as most elements' outer s, or in no orbital, as between the atoms. Most metals' empty p shells aren't projected on, so their neighbours' counts and shares take in part of that weight.", "The empty d shells of Ba and Sr are projected on for the shares, and not for the counts.", "The d shells of Ba and Sr are wide enough to take in part of the neighbours' states, so their weight at the Fermi level can be too high.", "These states are calculated without spin–orbit coupling, which would split Ba 5p."], "caution": "Some of these results are doubtful; see the notes after them.", "structure": {"cell": {"a": 5.71, "b": 13.974, "c": 8.708}, "sites": [["Ba", "4c", 0, 0.0499, 0.25], ["Sr", "8f", 0, 0.3377, 0.0379], ["Ga", "4c", 0, 0.8074, 0.25]], "relaxed_in": "r²SCAN", "starting_structure": "a calculated one from the Alexandria database"}, "values": {"filled_shells": {"Ba 5p": {"electrons_per_atom": 6.0, "centre_eV": -14.53, "lower_mark_eV": -14.6, "upper_mark_eV": -14.3}, "Ga 4s": {"electrons_per_atom": 1.7, "centre_eV": -5.41, "lower_mark_eV": -5.7, "upper_mark_eV": -4.0}, "Ga 4p": {"electrons_per_atom": 3.7, "centre_eV": -0.71, "lower_mark_eV": -1.7, "upper_mark_eV": -0.2}}, "states_at_the_fermi_level_per_eV_per_atom": 0.27, "mean_states_per_eV_per_atom_in_ranges_from_the_fermi_level": {"−1.5 to 0 eV": 0.89, "−0.3 to 0 eV": 1.24, "0 to 0.3 eV": 0.21, "0 to 1.5 eV": 0.9}, "shares_at_the_fermi_level_percent": {"Ga 4p": 44, "Sr 4d": 30, "Ba 5d": 17, "the rest": 9}, "states_at_the_fermi_level_per_eV_per_atom_of_its_element": {"Ba 5d": 0.18, "Sr 4d": 0.16, "Ga 4s": 0.005, "Ga 4p": 0.46}}, "ground_state": {"method": "r²SCAN", "program": "our DFT code", "energy_above_hull_meV_per_atom": 29, "magnetic_order": "ferromagnetic", "kind_of_order_is_decided_in_this_method": false}, "notes_on_the_results": {"notes": ["Averaged over about 0.1 eV, the curve that gives the ranges' means has 0.449 at its own Fermi level, so the figures at the Fermi level depend much on how the states are smeared and sampled.", "Within 1.5 eV of the Fermi level the density of states, per eV and atom and averaged over about 0.1 eV, is highest (1.52) at −0.30 eV. It stays above half of that from −0.72 to −0.03 eV. Within 1.5 eV of the Fermi level it is lowest (0.16) at +0.10 eV.", "The remaining notes are on the crystal's structure and ground state.", "The magnetic order is undecided, since a rougher run with opposed spins, which are slight within the atomic spheres, ended near or below parallel spins and wasn't followed up. DFT often gives a metal weak moments that the real one lacks, so this one's may not be real."]}, "run_times": {"this_property": ["Our DFT code, r²SCAN single point with density of states, 2 runs (8 atoms, 196 k-points, 1,352-point k-mesh for the density of states, spin-polarised): 56 s to 1.9 min each on 16 vCPUs.", "Of these, the runs added for the analysis of the shells (methods run: r²SCAN) used 31 vCPU-minutes.", "Of these, the runs added for the analysis of the Fermi level (methods run: r²SCAN) used 15 vCPU-minutes.", "A calculation may also rest on runs that weren't added for it."]}}